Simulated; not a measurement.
{"formula": "Y2AgAuSe4", "space_group": "P-6m2", "property": "infrared spectrum", "method": {"name": "r²SCAN+rVV10, from the harmonic vibrations at Γ and the Born charges, with the response to a field in r²SCAN", "program": "dft", "known_error": "In our tests of r²SCAN on 200 measured infrared and Raman lines of 41 crystals, half of the frequencies were within 1.6% and nine in ten within 7%, soft ones worst, but no intensity was compared with a measurement."}, "notes": ["By symmetry, the optical modes are 3A1′ + 3E″, seen in Raman spectra alone; 4A2″, seen in infrared spectra alone; and 4E′, seen in both Raman and infrared spectra.", "Only a few kinds of bond are examined in naming a mode's motion, so it may also stretch others.", "The lines are at their harmonic, transverse frequencies, and a negative one is imaginary. Stability away from Γ wasn't calculated. Intensities are areas, averaged over directions and for a mole of the formula as it's written. A relative one has the largest as 100, and is null where symmetry forbids the line. Brackets give the direction of the field that is absorbed. Only the main shares of the kinetic energy are given.", "The values leave out spin–orbit coupling.", "The remaining notes are on the crystal's structure and ground state.", "r²SCAN+rVV10 puts Cu's and Ag's filled d levels too high, so such a compound's gap is typically 0.6 to 1.1 eV too narrow, and can close.", "With spin–orbit coupling a gap in r²SCAN+rVV10 is usually too narrow, so it needn't be nearer the real one than the gap without."], "caution": "Some of these results are doubtful; see the notes after them.", "structure": {"cell": {"a": 4.192, "c": 15.698}, "sites": [["Ag", "1a", 0, 0, 0], ["Y", "2h", "1/3", "2/3", 0.2522], ["Au", "1f", "2/3", "1/3", 0.5], ["Se", "2g", 0, 0, 0.1561], ["Se", "2i", "2/3", "1/3", 0.3474]], "relaxed_in": "r²SCAN+rVV10", "starting_structure": "a calculated one from the Open Quantum Materials Database"}, "values": {"infrared_active_lines": 8, "strongest_line_cm-1": 164, "its_intensity_km_per_mol": 1194, "total_intensity_km_per_mol": 1585, "highest_polar_longitudinal_frequency_cm-1": 277, "lines": [{"frequency_cm-1": -12, "symmetry": "E″", "relative_intensity": null, "raman_active": true, "kinetic_energy": "Se 64%, Y 36%"}, {"frequency_cm-1": 38, "symmetry": "E′ (⊥ c)", "relative_intensity": 0, "raman_active": true, "kinetic_energy": "Ag 84%"}, {"frequency_cm-1": 48, "symmetry": "E′ (⊥ c)", "relative_intensity": 0, "raman_active": true, "kinetic_energy": "Au 63%, Se 20%"}, {"frequency_cm-1": 100, "symmetry": "A2″ (∥ c)", "relative_intensity": 0, "raman_active": false, "kinetic_energy": "Au 37%, Se 33%, Ag 28%"}, {"frequency_cm-1": 119, "symmetry": "E″", "relative_intensity": null, "raman_active": true, "kinetic_energy": "Se 100%"}, {"frequency_cm-1": 124, "symmetry": "E′ (⊥ c)", "relative_intensity": 0, "raman_active": true, "kinetic_energy": "Se 99%"}, {"frequency_cm-1": 127, "symmetry": "A1′", "relative_intensity": null, "raman_active": true, "kinetic_energy": "Y 66%, Se 34%"}, {"frequency_cm-1": 162, "symmetry": "E″", "relative_intensity": null, "raman_active": true, "kinetic_energy": "Y 64%, Se 36%"}, {"frequency_cm-1": 164, "symmetry": "E′ (⊥ c)", "relative_intensity": 100, "raman_active": true, "kinetic_energy": "Y 61%, Se 39%"}, {"frequency_cm-1": 176, "symmetry": "A2″ (∥ c)", "relative_intensity": 6, "raman_active": false, "kinetic_energy": "Y 65%, Ag 20%"}, {"frequency_cm-1": 232, "symmetry": "A1′", "relative_intensity": null, "raman_active": true, "kinetic_energy": "Se 93%"}, {"frequency_cm-1": 258, "symmetry": "A2″ (∥ c)", "relative_intensity": 26, "raman_active": false, "kinetic_energy": "Se 58%, Ag 23%", "motion": "stretches Ag–Se"}, {"frequency_cm-1": 261, "symmetry": "A1′", "relative_intensity": null, "raman_active": true, "kinetic_energy": "Se 73%, Y 27%"}, {"frequency_cm-1": 267, "symmetry": "A2″ (∥ c)", "relative_intensity": 0, "raman_active": false, "kinetic_energy": "Se 68%, Au 16%, Ag 15%", "motion": "stretches Au–Se and Ag–Se"}]}, "ground_state": {"method": "r²SCAN+rVV10", "program": "dft", "energy_above_hull_meV_per_atom": 136, "magnetic_order": "none"}, "notes_on_the_results": {"notes": ["The Born charges, as means over directions and each element's atoms, are 0.63 for Ag, 3.69 for Y, 0.22 for Au and −2.06 for Se. A line's dipole needn't follow from the mean Born charges, since their principal values run from 0.22 to 1.46 for Ag, from 2.69 to 4.19 for Y and from −0.20 to 1.06 for Au.", "The lowest vibration at Γ, at 12i cm⁻¹, is too near zero to tell whether the crystal would distort."]}, "run_times": {"this_property": ["r²SCAN+rVV10 finite-difference Γ-point phonons with their ground state (8 atoms, 98 k-points): 67 s on 16 vCPUs (Intel Xeon).", "r²SCAN DFPT permittivity and Born charges with their ground state (8 atoms, 98 k-points, further k-points of its own for the field's response): 39 s on 16 vCPUs (Intel Xeon).", "Together these used 28 vCPU-minutes."]}}